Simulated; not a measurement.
{"series": "Ions by the loss of X from Ge(OH)2X, in the gas", "what_changes": "the ligand X", "about": "These values are gathered from the members' own records, and the series may have further members that aren't given here. A pair of members is compared in the methods that have both. The methods disagree on it if two put it in opposite orders, each by more than any stated margin, and it's otherwise too close to tell if one is within that margin. Signs are counted likewise. A percentage is null where the mean size is within the margin. Agreement between methods doesn't show that they're right.", "quantities": [{"quantity": "the threshold at 0 K of dissociative attachment, with the electron on what is lost, in eV", "methods_and_checks": ["A threshold is the least energy that an electron has to bring for the parts at rest, with no barrier or resonance calculated, and a negative one means that the step gives out energy. Single points in PySCF, in a triple-zeta basis with diffuse functions (quadruple zeta for CCSD(T)), on ωB97X-D3(BJ) structures, with a shared spin–orbit shift and, unless the value is vertical, zero-point energy. A member may never have been made. Each ion has the lowest form that any start reached. Other isomers weren't searched for, and may lie lower. Thresholds of attachment aren't checked against measurements."], "members": [{"member": "e⁻ + GeH(OH)2 → Ge(OH)2 + H⁻ (X = H)", "ωB97M-V": 0.24, "PBE0-D3(BJ)": 0.52, "r²SCAN-D4": 0.52, "B2GP-PLYP-D3(BJ)": 0.51, "CCSD(T)": 0.34}, {"member": "e⁻ + GeMe(OH)2 → Ge(OH)2 + CH3⁻ (X = Me)", "ωB97M-V": 0.88, "PBE0-D3(BJ)": 1.14, "r²SCAN-D4": 1.11, "B2GP-PLYP-D3(BJ)": 1.01, "CCSD(T)": 0.91}, {"member": "e⁻ + GeF(OH)2 → Ge(OH)2 + F⁻ (X = F)", "ωB97M-V": -0.3, "PBE0-D3(BJ)": -0.11, "r²SCAN-D4": 0.01, "B2GP-PLYP-D3(BJ)": -0.26, "CCSD(T)": -0.24}, {"member": "e⁻ + GeCl(OH)2 → Ge(OH)2 + Cl⁻ (X = Cl)", "ωB97M-V": -1.8, "PBE0-D3(BJ)": -1.55, "r²SCAN-D4": -1.5, "B2GP-PLYP-D3(BJ)": -1.7, "CCSD(T)": -1.74}, {"member": "e⁻ + Ge(OH)3 → Ge(OH)2 + OH⁻ (X = OH, hydroxo)", "ωB97M-V": 0.29, "PBE0-D3(BJ)": 0.5, "r²SCAN-D4": 0.56, "B2GP-PLYP-D3(BJ)": 0.33, "CCSD(T)": 0.3}], "agreement": {"margin": 0.05, "all methods": {"on_each_member's_sign": {"agree": 4, "disagree": 0, "too_close_to_tell": 1}, "on_each_pair's_order": {"agree": 9, "disagree": 0, "too_close_to_tell": 1}}, "PBE0-D3(BJ) against ωB97M-V": {"on_each_member's_sign": {"agree": 5, "disagree": 0}, "on_each_pair's_order": {"agree": 9, "disagree": 0, "too_close_to_tell": 1}, "mean_difference": 0.238, "mean_absolute_difference_as_percent_of_the_mean_size": 33.9, "mean_absolute_difference_in_changes_between_members_as_percent_of_their_mean_size": 3.9}, "r²SCAN-D4 against ωB97M-V": {"on_each_member's_sign": {"agree": 4, "disagree": 0, "too_close_to_tell": 1}, "on_each_pair's_order": {"agree": 9, "disagree": 0, "too_close_to_tell": 1}, "mean_difference": 0.278, "mean_absolute_difference_as_percent_of_the_mean_size": 39.6, "mean_absolute_difference_in_changes_between_members_as_percent_of_their_mean_size": 3.2}, "B2GP-PLYP-D3(BJ) against ωB97M-V": {"on_each_member's_sign": {"agree": 5, "disagree": 0}, "on_each_pair's_order": {"agree": 9, "disagree": 0, "too_close_to_tell": 1}, "mean_difference": 0.116, "mean_absolute_difference_as_percent_of_the_mean_size": 16.5, "mean_absolute_difference_in_changes_between_members_as_percent_of_their_mean_size": 9.2}, "CCSD(T) against ωB97M-V": {"on_each_member's_sign": {"agree": 5, "disagree": 0}, "on_each_pair's_order": {"agree": 9, "disagree": 0, "too_close_to_tell": 1}, "mean_difference": 0.052, "mean_absolute_difference_as_percent_of_the_mean_size": 7.4, "mean_absolute_difference_in_changes_between_members_as_percent_of_their_mean_size": 3.5}}}, {"quantity": "the threshold at 0 K of dissociative ionisation, in eV", "methods_and_checks": ["A threshold is the least energy that an electron has to bring for the parts at rest, with no barrier or resonance calculated, and a negative one means that the step gives out energy. Single points in PySCF, in a triple-zeta basis with diffuse functions (quadruple zeta for CCSD(T)), on ωB97X-D3(BJ) structures, with a shared spin–orbit shift and, unless the value is vertical, zero-point energy. A member may never have been made. Each ion has the lowest form that any start reached. Other isomers weren't searched for, and may lie lower. The check that follows covers only the members that are marked as within it. On 16 measured thresholds of dissociative ionisation (of halomethanes, three hydrides and three carbonyls), ωB97M-V is off by a mean of 0.25 eV (2.1%), which passes the limit of 3% that was set beforehand, as do its trends."], "members": [{"member": "e⁻ + GeH(OH)2 → Ge(OH)2⁺ + H + 2 e⁻ (X = H)", "ωB97M-V": 10.72, "PBE0-D3(BJ)": 10.68, "r²SCAN-D4": 10.72, "B2GP-PLYP-D3(BJ)": 10.7, "CCSD(T)": 10.84}, {"member": "e⁻ + GeMe(OH)2 → Ge(OH)2⁺ + CH3 + 2 e⁻ (X = Me)", "ωB97M-V": 10.65, "PBE0-D3(BJ)": 10.64, "r²SCAN-D4": 10.5, "B2GP-PLYP-D3(BJ)": 10.64, "CCSD(T)": 10.75}, {"member": "e⁻ + GeF(OH)2 → Ge(OH)2⁺ + F + 2 e⁻ (X = F)", "ωB97M-V": 12.76, "PBE0-D3(BJ)": 12.69, "r²SCAN-D4": 12.81, "B2GP-PLYP-D3(BJ)": 12.78, "CCSD(T)": 12.88}, {"member": "e⁻ + GeCl(OH)2 → Ge(OH)2⁺ + Cl + 2 e⁻ (X = Cl)", "ωB97M-V": 11.51, "PBE0-D3(BJ)": 11.55, "r²SCAN-D4": 11.59, "B2GP-PLYP-D3(BJ)": 11.49, "CCSD(T)": 11.56}, {"member": "e⁻ + Ge(OH)3 → Ge(OH)2⁺ + OH + 2 e⁻ (X = OH, hydroxo)", "ωB97M-V": 11.71, "PBE0-D3(BJ)": 11.66, "r²SCAN-D4": 11.69, "B2GP-PLYP-D3(BJ)": 11.75, "CCSD(T)": 11.86}], "agreement": {"margin": 0.05, "all methods": {"on_each_member's_sign": {"agree": 5, "disagree": 0}, "on_each_pair's_order": {"agree": 9, "disagree": 0, "too_close_to_tell": 1}}, "PBE0-D3(BJ) against ωB97M-V": {"on_each_member's_sign": {"agree": 5, "disagree": 0}, "on_each_pair's_order": {"agree": 9, "disagree": 0, "too_close_to_tell": 1}, "mean_difference": -0.026, "mean_absolute_difference_as_percent_of_the_mean_size": 0.4, "mean_absolute_difference_in_changes_between_members_as_percent_of_their_mean_size": 5.0}, "r²SCAN-D4 against ωB97M-V": {"on_each_member's_sign": {"agree": 5, "disagree": 0}, "on_each_pair's_order": {"agree": 10, "disagree": 0}, "mean_difference": -0.008, "mean_absolute_difference_as_percent_of_the_mean_size": 0.5, "mean_absolute_difference_in_changes_between_members_as_percent_of_their_mean_size": 10.2}, "B2GP-PLYP-D3(BJ) against ωB97M-V": {"on_each_member's_sign": {"agree": 5, "disagree": 0}, "on_each_pair's_order": {"agree": 10, "disagree": 0}, "mean_difference": 0.002, "mean_absolute_difference_as_percent_of_the_mean_size": 0.2, "mean_absolute_difference_in_changes_between_members_as_percent_of_their_mean_size": 3.1}, "CCSD(T) against ωB97M-V": {"on_each_member's_sign": {"agree": 5, "disagree": 0}, "on_each_pair's_order": {"agree": 10, "disagree": 0}, "mean_difference": 0.108, "mean_absolute_difference_as_percent_of_the_mean_size": 0.9, "mean_absolute_difference_in_changes_between_members_as_percent_of_their_mean_size": 4.2}}}, {"quantity": "the threshold at 0 K of dissociative attachment, with the electron on what remains, in eV", "methods_and_checks": ["A threshold is the least energy that an electron has to bring for the parts at rest, with no barrier or resonance calculated, and a negative one means that the step gives out energy. Single points in PySCF, in a triple-zeta basis with diffuse functions (quadruple zeta for CCSD(T)), on ωB97X-D3(BJ) structures, with a shared spin–orbit shift and, unless the value is vertical, zero-point energy. A member may never have been made. Each ion has the lowest form that any start reached. Other isomers weren't searched for, and may lie lower. Thresholds of attachment aren't checked against measurements."], "members": [{"member": "e⁻ + GeH(OH)2 → Ge(OH)2⁻ + H (X = H)", "ωB97M-V": 0.97, "PBE0-D3(BJ)": 0.96, "r²SCAN-D4": 1.02, "B2GP-PLYP-D3(BJ)": 0.98, "CCSD(T)": 1.01}, {"member": "e⁻ + GeMe(OH)2 → Ge(OH)2⁻ + CH3 (X = Me)", "ωB97M-V": 0.9, "PBE0-D3(BJ)": 0.92, "r²SCAN-D4": 0.8, "B2GP-PLYP-D3(BJ)": 0.92, "CCSD(T)": 0.91}, {"member": "e⁻ + GeF(OH)2 → Ge(OH)2⁻ + F (X = F)", "ωB97M-V": 3.0, "PBE0-D3(BJ)": 2.97, "r²SCAN-D4": 3.12, "B2GP-PLYP-D3(BJ)": 3.06, "CCSD(T)": 3.05}, {"member": "e⁻ + GeCl(OH)2 → Ge(OH)2⁻ + Cl (X = Cl)", "ωB97M-V": 1.75, "PBE0-D3(BJ)": 1.83, "r²SCAN-D4": 1.89, "B2GP-PLYP-D3(BJ)": 1.77, "CCSD(T)": 1.73}, {"member": "e⁻ + Ge(OH)3 → Ge(OH)2⁻ + OH (X = OH, hydroxo)", "ωB97M-V": 1.95, "PBE0-D3(BJ)": 1.94, "r²SCAN-D4": 1.99, "B2GP-PLYP-D3(BJ)": 2.03, "CCSD(T)": 2.03}], "agreement": {"margin": 0.05, "all methods": {"on_each_member's_sign": {"agree": 5, "disagree": 0}, "on_each_pair's_order": {"agree": 9, "disagree": 0, "too_close_to_tell": 1}}, "PBE0-D3(BJ) against ωB97M-V": {"on_each_member's_sign": {"agree": 5, "disagree": 0}, "on_each_pair's_order": {"agree": 9, "disagree": 0, "too_close_to_tell": 1}, "mean_difference": 0.01, "mean_absolute_difference_as_percent_of_the_mean_size": 1.8, "mean_absolute_difference_in_changes_between_members_as_percent_of_their_mean_size": 4.8}, "r²SCAN-D4 against ωB97M-V": {"on_each_member's_sign": {"agree": 5, "disagree": 0}, "on_each_pair's_order": {"agree": 10, "disagree": 0}, "mean_difference": 0.05, "mean_absolute_difference_as_percent_of_the_mean_size": 5.3, "mean_absolute_difference_in_changes_between_members_as_percent_of_their_mean_size": 10.8}, "B2GP-PLYP-D3(BJ) against ωB97M-V": {"on_each_member's_sign": {"agree": 5, "disagree": 0}, "on_each_pair's_order": {"agree": 10, "disagree": 0}, "mean_difference": 0.038, "mean_absolute_difference_as_percent_of_the_mean_size": 2.2, "mean_absolute_difference_in_changes_between_members_as_percent_of_their_mean_size": 3.5}, "CCSD(T) against ωB97M-V": {"on_each_member's_sign": {"agree": 5, "disagree": 0}, "on_each_pair's_order": {"agree": 10, "disagree": 0}, "mean_difference": 0.032, "mean_absolute_difference_as_percent_of_the_mean_size": 2.3, "mean_absolute_difference_in_changes_between_members_as_percent_of_their_mean_size": 4.6}}}]}